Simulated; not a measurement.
{"formula": "Sr2BiFeO6", "space_group": "Fm-3m", "property": "electric field gradients and quadrupole couplings", "method": {"name": "r²SCAN+U (U = 2.5 eV on Fe)", "program": "dft", "known_error": "In our tests on 74 crystals, none a known magnet or with a U, 83 quadrupole couplings lay typically 10% from the measured ones, but small ones can be far off, and in four salts with nearly degenerate d orbitals Fe's Mössbauer splittings were mostly 1.6 to 3 times too large."}, "notes": ["The gradients are for atoms at rest. Vzz is the tensor's principal value of largest size. A coupling is the size of eQVzz/h, for the isotope's tabulated quadrupole moment Q (Stone, IAEA, INDC(NDS)-0833, 2021).", "Spin–orbit coupling is left out, which can move the gradients at and beside Bi. In our tests it moved some heavy elements' by next to nothing, and Bi's in Bi₂Se₃ by over half.", "The remaining notes are on the crystal's structure and ground state.", "In our tests on oxides, the gap in r²SCAN with a U missed measured ones by 0.5 eV on average, and was about as often too wide as too narrow.", "r²SCAN+U can choose the wrong magnetic order, or give one to a crystal that really has none."], "caution": "The crystal's structure or ground state is in some doubt; see the notes after the results.", "structure": {"cell": {"a": 8.11}, "sites": [["Sr", "8c", 0.25, 0.25, 0.25], ["Bi", "4a", 0, 0, 0], ["Fe", "4b", 0.5, 0.5, 0.5], ["O", "24e", 0.2556, 0, 0]], "relaxed_in": "r²SCAN+U (U = 2.5 eV on Fe)", "starting_structure": "a calculated one from the Materials Project"}, "values": {"sites": {"Sr": {"Vzz_1e21_V_per_m2": -0.126, "asymmetry": 0.0, "isotope": "87Sr", "quadrupole_coupling_size_MHz": 0.926, "highest_NQR_line_MHz": 0.154}, "Bi": {"Vzz_1e21_V_per_m2": null}, "Fe": {"Vzz_1e21_V_per_m2": 0.073, "asymmetry": 0.0}, "O": {"Vzz_1e21_V_per_m2": 10.9, "asymmetry": 0.0, "Vzz_axis": "along ⟨100⟩ (along its bonds to Bi and Fe)", "isotope": "17O", "quadrupole_coupling_size_MHz": 6.76, "highest_NQR_line_MHz": 2.03}}}, "ground_state": {"method": "r²SCAN+U", "program": "dft", "energy_above_hull_meV_per_atom": 32, "magnetic_order": "antiferromagnetic"}, "notes_on_the_results": {"notes": ["In 10²¹ V/m², Vzz comes out as +0.28 (asymmetry 0.00) at Bi. That isn't given as a value, since this run lacks the harder PAW data that we use for that element.", "Among the atoms of O, Vzz lies along 3 different directions.", "By Löwdin's projections, O's p orbital along the axis of Vzz holds 1.51 electrons, and the two across it 1.78 each on average. These counts move charge from anions to cations, so they compare only between sites with like neighbours, and to about 0.03 electron. In our tests such counts followed large changes of a gradient, but not always those of about 10%.", "The gradients are those of the magnetic state, whose order, uneven filling of the orbitals or slight distortion can give a site a gradient or an asymmetry that the structure's symmetry forbids. Where it makes a site's atoms differ, the largest is given. Vzz runs from +10.2 to +10.9 at O. An NQR line leaves out the hyperfine field of that order, which would split it.", "The remaining notes are on the crystal's structure and ground state.", "The crystal lies 32 meV per atom above another structure of this formula, one from Alexandria in space group P2_1/c.", "In its magnetic order, a distortion strains the crystal by up to 0.2%, which is averaged out in the structure that is given."]}, "run_times": {"this_property": ["r²SCAN+U single point with electric field gradients (20 atoms, 150 k-points, spin-polarised): 18 s on 16 vCPUs (AMD EPYC).", "r²SCAN+U single point (20 atoms, 150 k-points, spin-polarised): 18 s on 16 vCPUs (AMD EPYC).", "Together these used 9.6 vCPU-minutes."]}}